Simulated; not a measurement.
{"formula": "YPtSb", "space_group": "F-43m", "property": "relaxed structure and ground state", "method": {"name": "LAK", "program": "VASP 6.6.1", "in_general": "The crystal is relaxed with density functional theory in VASP, a plane-wave PAW code, using LAK, a meta-GGA functional, with spin. DFT starts from a learned potential's guess (PET-MAD or PET-OMat) where that lies near the starting structure, and from the starting structure too where the guess goes far. A few collinear magnetic orders are tried wherever a moment survives, and the relaxation keeps the starting symmetry unless such an order lowers it. All this is at 0 K, for perfectly ordered crystals, without zero-point energy, spin–orbit coupling, a Hubbard U or long-range dispersion forces. VASP gives the energies, forces and stresses, and our own optimiser moves the atoms and the cell, with the stress corrected for the finite cutoff."}, "structure": {"cell": {"a": 6.666}, "sites": [["Y", "4a", 0, 0, 0], ["Pt", "4c", 0.25, 0.25, 0.25], ["Sb", "4b", 0.5, 0.5, 0.5]], "relaxed_in": "LAK", "starting_structure": "a measured one from the Crystallography Open Database", "before_relaxation": {"space_group": "F-43m", "cell": {"a": 6.516}, "sites": [["Y", "4a", 0, 0, 0], ["Pt", "4c", 0.25, 0.25, 0.25], ["Sb", "4b", 0.5, 0.5, 0.5]]}}, "values": {"volume_Å3_per_atom": 24.69, "density_g_per_cm3": 9.1, "formation_energy_eV_per_atom": -1.304, "band_gap_eV": 0.3, "least_direct_gap_eV": 0.3, "magnetic_order": "none"}, "measured": ["Measured at an unlisted temperature: a = 6.516 Å (Proc. Rare Earth Res. Conf., 11th 2, 642, 1974; COD 1537831). The relaxed volume is 7.1% larger."], "notes_on_the_results": {"notes": ["Relaxed YPtSb: space group F-43m, 3 atoms in the primitive cell, 24.69 Å³ per atom, 9.10 g/cm³", "Neighbours: Y has 4 Pt at 2.89 Å and 6 Sb at 3.33 Å. Pt has 4 Sb at 2.89 Å and 4 Y at 2.89 Å. Sb has 4 Pt at 2.89 Å and 6 Y at 3.33 Å.", "Formation energy: −1.304 eV per atom, from hcp Y (space group P6_3/mmc, ferromagnetic in LAK, unlike the real metal), fcc Pt (space group Fm-3m, ferromagnetic in LAK, unlike the real metal) and rhombohedral Sb (space group R-3m).", "Magnetism: no moments survive from a start with parallel spins.", "Band gap (LAK): 0.30 eV, direct, at Γ."]}, "run_times": {"this_calculation": ["VASP, LAK single point, 3 runs (3 atoms): from 61 s (4×4×4 k-mesh, spin-polarised, light settings) to 79 s (8×8×8 k-mesh) on 4 vCPUs (AMD EPYC), summing to 3.4 min.", "The learned potential PET-OMat, finite-difference Hessian to precondition DFT's relaxation (3 atoms): 11 s on 4 vCPUs (AMD EPYC).", "VASP, LAK relaxation (3 atoms, 5×5×5 k-mesh, 3 steps): 2.1 min on 4 vCPUs (AMD EPYC).", "VASP, LAK single point with band energies (3 atoms, 7×7×7 k-mesh, bands at 76 k-points): 3.7 min on 4 vCPUs (AMD EPYC).", "Together these used 38 vCPU-minutes."]}}